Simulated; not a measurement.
{"material": "amorphous SiO₂/largely crystalline HfO₂ with an oxide layer of 50% Ca and 50% Po", "family": "dipole layers between amorphous silica and largely crystalline hafnia", "design": {"dopant": "Ca", "codopant": "Po", "share": 50}, "added_cations_1e14_per_cm2": {"Ca": 3.63, "Po": 3.63}, "method": "Learned potentials made this structure. NEP89 quenched the two films, and PET-MAD relaxed them, and then, with every mass set to 25 u, melted the middle of the stack at 5000 K, held it at 3200 K for 4.5 ps, cooled it to 1400 K in 9 ps and then to 100 K, and relaxed it. r²SCAN at 500 eV (PAW, Γ point, dipole correction) then relaxed it for up to 12 steps, towards 0.12 eV/Å. Atoms tagged 0 stayed where the potentials put them, and those tagged 2 moved as one body. The undoped stacks' and crystalline oxides' values were calculated beforehand in the DFT code, with the same PAW files. A threshold shift is the vacuum step of a blank, which is the same stack with a layer of HfO₂, less this stack's.", "check_against_measurements": "This method missed its check: for six elements, differences between mean shifts were 0.32 V off, where 0.25 was allowed and predicting no change gives 0.44. That supports a large change's direction, and not its size. The other quantities are unchecked. No measured shift was compared for Ca. No measured shift was compared for Po.", "limits": "There is no silicon channel, gate metal or fixed charge, and the layer was put at the interface by hand. The potentials have no explicit long-range electrostatics. PET-MAD's energies favour large dipoles more than r²SCAN's do, so it probably exaggerates differences between layers. The slab's free faces can set its gap. The melt's height is fixed by an assumed volume for each oxide, which the added thickness mostly repeats.", "note": "This is one small glass. Its step scatters from glass to glass by 0.6 to 1.2 V, depending on the layer, so only the mean of many is a prediction. A state's shares are as the DFT code divides it among the atoms, and another division would give other shares.", "zero_of_the_shifts": "The blank only adds HfO₂ to HfO₂, which should shift nothing, yet its vacuum step lies 0.26 ± 0.05 V from that of the stack with no layer, for an unknown cause. So the zero of these shifts is unsure by about that much, and those from the blank were mostly more negative than the measured ones.", "threshold_shift_of_all_cells_V": {"mean": -0.968, "standard_error": 0.074, "cells": 127, "mean_from_the_stack_with_no_layer": -0.707}, "r2SCAN": {"vacuum_step_hafnia_less_silica_eV": -1.218, "slab_gap_eV": 3.244, "highest_filled_state_shares": {"O": 0.95, "Si": 0.0, "Hf": 0.05, "Ca": 0.0, "Po": 0.0}, "lowest_empty_state_shares": {"O": 0.47, "Si": 0.01, "Hf": 0.03, "Ca": 0.01, "Po": 0.48}, "threshold_shift_V": 0.116, "largest_force_left_eV_per_angstrom": 0.038, "dopants": {"Ca": {"effective_coordination_number": 4.61, "oxygen_bond_angstrom": 2.35, "share_of_its_oxygens_on_Si": 0.47, "share_of_its_oxygens_on_Hf": 0.47}, "Po": {"effective_coordination_number": 3.37, "oxygen_bond_angstrom": 2.077, "share_of_its_oxygens_on_Si": 0.21, "share_of_its_oxygens_on_Hf": 0.71}}, "Si_O_Si_bridges": 42, "oxygens_on_one_Si": 12, "O_O_bonds": 0}, "structure_from_the_learned_potentials": {"cell_angstrom": [10.5, 10.5, 29.0], "elements": "O Si O Si O O Si Si O Si O Si O O O O Si O O O O Si Si O O O Si O O O O O Si O O O O Si O O O O Si O O Si Si Si O O O Si O O Si O O O O O O Si Si O O O O O Si Si Si Si O O O O O Hf O Hf O Hf O O O O Hf O O O Hf O O O Hf Hf O O O O O Hf O O O Hf O O O O O Hf Hf Hf Hf Hf Hf O O Hf O O O O Hf Hf O Hf O O Hf O Hf O O O O Hf Hf Hf O O O O O O Ca Ca Po Po O O Ca O O O O O Po O O Ca Po O", "tags": "11000111100000111010100001100110101010001001010000001100100111111111110012121112111122121221121111122122122212211212212221221212222211112212121111111111111111111111", "positions_angstrom": [[1.834, 5.233, 11.763], [6.531, 2.176, 13.221], [5.775, 4.204, 5.574], [0.482, 7.724, 6.218], [7.397, 4.171, 7.584], [3.095, 3.773, 9.952], [7.207, 9.972, 11.77], [0.913, 6.507, 11.272], [5.046, 2.24, 13.903], [7.151, 4.893, 6.137], [1.87, 5.605, 8.453], [2.647, 4.184, 8.463], [4.549, 8.046, 6.475], [10.038, 4.964, 7.449], [6.688, 2.597, 9.616], [7.141, 5.133, 10.255], [6.378, 6.473, 9.82], [0.224, 9.252, 5.673], [7.548, 7.615, 9.72], [6.677, 8.81, 7.588], [6.512, 0.825, 12.33], [1.114, 0.074, 6.126], [10.056, 5.0, 5.818], [2.691, 8.866, 8.379], [0.391, 0.531, 7.494], [4.181, 8.925, 10.617], [4.784, 2.169, 15.544], [0.072, 7.45, 7.793], [1.223, 1.496, 5.345], [10.392, 6.017, 10.053], [2.556, 9.506, 14.509], [8.544, 4.627, 5.313], [2.617, 9.007, 10.046], [0.797, 4.043, 5.337], [9.994, 8.859, 15.011], [3.434, 2.932, 5.629], [7.107, 10.085, 10.137], [5.918, 7.465, 7.106], [4.088, 4.281, 7.728], [10.306, 6.548, 5.335], [0.04, 6.971, 12.576], [8.363, 1.619, 7.679], [0.286, 5.98, 8.474], [0.829, 3.006, 10.642], [2.669, 10.062, 6.179], [7.289, 3.601, 10.719], [9.507, 0.617, 8.301], [7.537, 9.067, 8.934], [5.611, 6.534, 8.399], [2.092, 7.518, 6.166], [8.942, 9.605, 8.406], [4.738, 3.371, 6.532], [9.886, 1.699, 12.48], [9.787, 1.063, 9.834], [7.131, 2.637, 8.069], [1.788, 3.089, 7.591], [8.855, 3.342, 10.694], [5.706, 2.26, 7.302], [6.842, 6.506, 6.169], [1.824, 7.686, 10.645], [2.081, 10.327, 10.77], [9.974, 2.215, 10.943], [4.889, 8.018, 11.767], [3.937, 7.864, 13.035], [5.66, 0.882, 16.061], [5.314, 6.653, 11.023], [6.234, 8.774, 12.255], [2.561, 6.691, 14.88], [3.342, 8.059, 14.561], [2.139, 3.695, 11.252], [1.808, 2.898, 5.953], [3.081, 8.616, 6.813], [2.384, 7.914, 18.888], [1.979, 9.002, 23.683], [0.742, 4.127, 14.701], [5.479, 9.0, 23.679], [8.834, 0.442, 16.074], [3.731, 6.599, 19.43], [4.631, 8.206, 15.65], [3.73, 2.602, 23.245], [6.559, 2.462, 18.451], [3.566, 0.986, 19.393], [7.243, 5.231, 17.89], [6.585, 3.393, 12.153], [3.732, 4.072, 21.854], [7.231, 4.071, 21.863], [7.572, 1.785, 16.552], [1.988, 6.559, 23.627], [5.499, 5.382, 19.947], [0.229, 4.075, 21.866], [7.229, 2.598, 23.249], [8.9, 3.369, 16.278], [5.432, 0.229, 20.003], [8.979, 6.558, 23.634], [5.422, 4.097, 18.213], [0.188, 1.247, 19.468], [8.926, 2.004, 18.461], [8.558, 6.427, 14.978], [2.219, 5.25, 20.013], [1.983, 3.751, 23.675], [7.233, 1.346, 21.663], [8.965, 9.133, 16.825], [3.738, 6.6, 21.668], [0.222, 1.349, 21.668], [0.531, 4.803, 17.473], [5.482, 5.189, 22.151], [0.227, 9.32, 21.869], [7.232, 6.598, 21.672], [3.209, 2.282, 15.686], [3.728, 9.32, 21.862], [8.977, 3.749, 23.683], [9.334, 4.084, 18.249], [2.022, 3.921, 18.521], [3.731, 7.851, 23.255], [5.435, 9.324, 17.267], [0.229, 7.854, 23.262], [8.979, 5.19, 22.158], [1.884, 0.113, 20.102], [5.481, 1.306, 23.615], [7.23, 7.85, 23.259], [3.728, 1.345, 21.663], [0.282, 3.289, 19.489], [7.232, 9.318, 21.864], [5.481, 6.556, 23.628], [7.313, 6.587, 19.45], [0.228, 2.602, 23.253], [0.092, 10.012, 18.099], [5.48, 10.434, 22.146], [0.231, 6.601, 21.677], [8.977, 9.002, 23.687], [1.978, 10.438, 22.151], [5.477, 3.748, 23.675], [9.792, 2.928, 14.389], [8.633, 9.636, 12.443], [5.543, 3.475, 16.225], [8.427, 8.031, 18.746], [1.978, 1.31, 23.619], [8.978, 10.438, 22.152], [7.3, 0.944, 19.548], [1.982, 5.191, 22.153], [10.458, 7.61, 17.253], [8.976, 1.307, 23.626], [1.828, 1.815, 18.243], [8.83, 5.293, 19.91], [0.431, 1.138, 14.676], [3.702, 5.255, 17.878], [3.278, 0.685, 12.46], [2.831, 4.293, 14.239], [8.442, 6.254, 12.884], [6.506, 6.514, 15.604], [6.308, 6.26, 13.637], [5.42, 7.75, 18.616], [1.953, 0.461, 16.323], [2.776, 2.872, 12.452], [9.038, 0.094, 20.126], [7.169, 10.305, 17.888], [3.942, 2.938, 19.044], [7.629, 2.195, 14.392], [0.015, 10.027, 13.429], [8.988, 4.385, 13.17], [3.804, 10.334, 17.773], [0.442, 6.289, 15.505], [0.355, 8.177, 19.145], [7.127, 8.401, 16.175]]}, "structure_after_r2SCAN": {"cell_angstrom": [10.5, 10.5, 29.0], "elements": "O Si O Si O O Si Si O Si O Si O O O O Si O O O O Si Si O O O Si O O O O O Si O O O O Si O O O O Si O O Si Si Si O O O Si O O Si O O O O O O Si Si O O O O O Si Si Si Si O O O O O Hf O Hf O Hf O O O O Hf O O O Hf O O O Hf Hf O O O O O Hf O O O Hf O O O O O Hf Hf Hf Hf Hf Hf O O Hf O O O O Hf Hf O Hf O O Hf O Hf O O O O Hf Hf Hf O O O O O O Ca Ca Po Po O O Ca O O O O O Po O O Ca Po O", "tags": "11000111100000111010100001100110101010001001010000001100100111111111110012121112111122121221121111122122122212211212212221221212222211112212121111111111111111111111", "positions_angstrom": [[1.832, 5.273, 11.736], [6.426, 2.212, 13.105], [5.775, 4.204, 5.574], [0.482, 7.724, 6.218], [7.397, 4.171, 7.584], [3.103, 3.777, 9.95], [7.148, 10.025, 11.711], [0.895, 6.547, 11.266], [4.935, 2.3, 13.762], [7.151, 4.893, 6.137], [1.87, 5.605, 8.453], [2.647, 4.184, 8.463], [4.549, 8.046, 6.475], [10.038, 4.964, 7.449], [6.634, 2.622, 9.597], [7.112, 5.2, 10.283], [6.345, 6.516, 9.819], [0.224, 9.252, 5.673], [7.536, 7.637, 9.744], [6.677, 8.81, 7.588], [6.356, 0.84, 12.245], [1.114, 0.074, 6.126], [10.056, 5.0, 5.818], [2.691, 8.866, 8.379], [0.391, 0.531, 7.494], [4.135, 9.059, 10.634], [4.704, 2.318, 15.402], [0.072, 7.45, 7.793], [1.223, 1.496, 5.345], [10.379, 6.047, 10.048], [2.452, 9.607, 14.29], [8.544, 4.627, 5.313], [2.572, 9.05, 10.027], [0.797, 4.043, 5.337], [9.959, 8.943, 14.811], [3.434, 2.932, 5.629], [7.047, 10.117, 10.078], [5.918, 7.465, 7.106], [4.088, 4.281, 7.728], [10.306, 6.548, 5.335], [0.013, 7.005, 12.557], [8.363, 1.619, 7.679], [0.286, 5.98, 8.474], [0.787, 3.109, 10.547], [2.669, 10.062, 6.179], [7.262, 3.65, 10.656], [9.507, 0.617, 8.301], [7.537, 9.067, 8.934], [5.611, 6.534, 8.399], [2.092, 7.518, 6.166], [8.942, 9.605, 8.406], [4.738, 3.371, 6.532], [9.788, 1.829, 12.368], [9.796, 1.08, 9.817], [7.131, 2.637, 8.069], [1.788, 3.089, 7.591], [8.824, 3.412, 10.51], [5.706, 2.26, 7.302], [6.842, 6.506, 6.169], [1.826, 7.715, 10.644], [1.988, 10.365, 10.716], [9.938, 2.307, 10.839], [4.853, 8.089, 11.722], [3.91, 7.89, 12.974], [5.568, 1.031, 15.928], [5.23, 6.727, 10.958], [6.233, 8.782, 12.207], [2.499, 6.8, 14.789], [3.257, 8.174, 14.453], [2.102, 3.73, 11.216], [1.808, 2.898, 5.953], [3.081, 8.616, 6.813], [2.309, 8.042, 18.672], [1.911, 9.129, 23.417], [0.668, 4.243, 14.492], [5.411, 9.127, 23.412], [8.793, 0.557, 15.827], [3.65, 6.715, 19.179], [4.512, 8.395, 15.528], [3.662, 2.73, 22.979], [6.522, 2.624, 18.245], [3.494, 1.105, 19.153], [7.146, 5.449, 17.576], [6.528, 3.426, 12.059], [3.664, 4.199, 21.588], [7.163, 4.198, 21.597], [7.525, 1.881, 16.358], [1.92, 6.686, 23.361], [5.44, 5.5, 19.691], [0.161, 4.202, 21.6], [7.161, 2.725, 22.983], [8.84, 3.481, 16.074], [5.371, 0.343, 19.734], [8.911, 6.685, 23.368], [5.355, 4.22, 17.995], [0.122, 1.372, 19.214], [8.865, 2.127, 18.237], [8.498, 6.503, 14.88], [2.161, 5.364, 19.743], [1.915, 3.878, 23.408], [7.165, 1.473, 21.397], [8.902, 9.249, 16.591], [3.67, 6.728, 21.402], [0.154, 1.476, 21.402], [0.484, 4.937, 17.218], [5.414, 5.317, 21.885], [0.159, 9.448, 21.603], [7.164, 6.726, 21.406], [3.14, 2.477, 15.606], [3.66, 9.447, 21.596], [8.909, 3.877, 23.416], [9.302, 4.216, 18.011], [1.974, 4.04, 18.238], [3.663, 7.979, 22.989], [5.369, 9.465, 17.073], [0.161, 7.981, 22.996], [8.911, 5.318, 21.892], [1.81, 0.213, 19.84], [5.412, 1.434, 23.349], [7.161, 7.978, 22.993], [3.66, 1.473, 21.397], [0.239, 3.416, 19.22], [7.163, 9.445, 21.598], [5.413, 6.683, 23.362], [7.23, 6.75, 19.204], [0.16, 2.73, 22.987], [0.051, 10.15, 17.837], [5.412, 10.561, 21.88], [0.163, 6.728, 21.411], [8.909, 9.129, 23.421], [1.91, 10.565, 21.885], [5.409, 3.876, 23.409], [9.747, 3.021, 14.221], [8.592, 9.777, 12.356], [5.5, 3.637, 15.998], [8.364, 8.176, 18.527], [1.91, 1.438, 23.353], [8.91, 10.565, 21.886], [7.244, 1.07, 19.308], [1.914, 5.318, 21.886], [10.394, 7.726, 17.054], [8.907, 1.435, 23.36], [1.775, 1.934, 18.018], [8.736, 5.421, 19.629], [0.421, 1.239, 14.5], [3.647, 5.38, 17.615], [3.325, 0.725, 12.292], [2.774, 4.439, 14.12], [8.366, 6.33, 12.793], [6.469, 6.597, 15.484], [6.304, 6.196, 13.526], [5.375, 7.874, 18.403], [1.896, 0.562, 16.141], [2.678, 2.88, 12.418], [8.98, 0.204, 19.863], [7.142, 10.448, 17.643], [3.889, 3.052, 18.784], [7.544, 2.262, 14.242], [-0.011, 10.14, 13.287], [8.883, 4.47, 12.992], [3.716, 10.44, 17.556], [0.366, 6.436, 15.28], [0.295, 8.336, 18.906], [7.053, 8.518, 15.94]]}, "run_times": ["melt and quench of 2 cells with the learned potential PET-MAD, 64 runs (164 atoms): 1,978 to 8,835 s each on 4 vCPUs (AMD EPYC, Intel Xeon).", "r²SCAN relaxation, 127 runs (164 atoms): 495 to 2,556 s each on 16 vCPUs (AMD EPYC, Intel Xeon).", "HSE06 single point, 4 runs (164 atoms): 1,406 to 2,789 s each on 16 vCPUs (Intel Xeon)."]}